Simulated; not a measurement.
{"formula": "MgAl2SiN4", "space_group": "I-42m", "property": "effective masses", "method": {"name": "r²SCAN without spin–orbit coupling or phonons, as the bare bands' conductivity masses, averaged over each edge's carriers at 300 K", "program": "The DFT code and BoltzTraP2 26.3.1", "known_error": "In our tests against HSE06 with spin–orbit coupling, r²SCAN's mean masses were 8% off for the electrons of 12 semiconductors and 13% off for the holes of nine, which were mostly too light."}, "notes": ["A carrier's mass is the harmonic mean over directions.", "The distance to the next band is the least at one k-point, among the states within 0.1 eV of the edge.", "Coordinates of k are in the reciprocal axes of the conventional cell.", "The remaining notes are on the crystal's structure and ground state.", "The gap in r²SCAN is typically 20 to 30% too narrow, by our tests."], "values": {"electron_mass_mₑ": 0.4, "electron_masses_by_direction_mₑ": {"in the ab plane": 0.38, "along c": 0.45}, "electron_density_of_states_mass_mₑ": 0.4, "effective_density_of_conduction_states_at_300_K_per_cm3": 6.4e+18, "conduction_bottom_at": "Γ", "distance_to_the_next_conduction_band_eV": 0.92, "hole_mass_mₑ": 2.5, "hole_masses_by_direction_mₑ": {"in the ab plane": 3.0, "along c": 2.0}, "hole_density_of_states_mass_mₑ": 8.7, "effective_density_of_valence_states_at_300_K_per_cm3": 6.5e+20, "valence_top_at": "zone-boundary point k = (0.5, 0.5, 0)", "distance_to_the_next_valence_band_eV": 0.21}, "structure": {"cell": {"a": 4.466, "c": 8.416}, "sites": [["Mg", "2a", 0, 0, 0], ["Al", "4d", 0, 0.5, 0.25], ["Si", "2b", 0, 0, 0.5], ["N", "8i", 0.221, 0.221, 0.3737]], "relaxed_in": "r²SCAN", "starting_structure": "a calculated one from the Alexandria database"}, "ground_state": {"method": "r²SCAN", "program": "dft", "energy_above_hull_meV_per_atom": 42, "magnetic_order": "none"}, "run_times": {"this_property": ["r²SCAN single point with band energies, 6 runs (8 atoms, 5×5×5 k-mesh): from 3 s (bands at 29 k-points) to 24 s (bands at 295 k-points) on 4 vCPUs, summing to 65 s.", "BoltzTraP2, band interpolation and Boltzmann transport (8 atoms, 4 bands, 608 irreducible k-points): 32 s on 4 vCPUs (Intel Xeon).", "Together these used 6.5 vCPU-minutes."]}}